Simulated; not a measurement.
{"formula": "PtSi", "space_group": "Pnma", "property": "dilute substitutional solute", "of": {"solute": "Ir"}, "method": {"name": "r²SCAN supercell, relaxed in a fixed cell and corrected for its strain", "program": "dft", "known_error": "In pure non-magnetic metals, plain r²SCAN missed 22 measured heats of solution by 0.13 eV on average and up to 0.5, 32 changes of volume by 0.6 Å³ and up to 3.8, with transition metals' the worst, and 18 bindings with a vacancy by 0.07 eV and up to 0.2, and all three heats at saturation were 0.3 to 0.7 eV too high; no compound was checked."}, "notes": ["One atom of Ir took the place of one of Pt or Si in a supercell of 64 atoms that repeats every 10.9 Å, and the atoms were relaxed in the fixed cell. Each of two unlike sites was calculated.", "No site between the atoms was calculated. Each relaxation kept its starting symmetry, so a lower form with less would have been missed. Zero-point motion and the entropy of vibrations are left out.", "The values leave out spin–orbit coupling."], "values": {"replaces": "Pt", "heat_of_solution_from_its_element_eV": -1.82, "chemical_potential_of_the_replaced_atom_for_that_heat_from_its_element_eV": -1.38, "heat_of_solution_at_saturation_eV": -0.05, "change_of_volume_Å3_per_solute_atom": -2.3}, "structure": {"cell": {"a": 5.616, "b": 3.61, "c": 5.95}, "sites": [["Pt", "4c", 0.0069, 0.25, 0.1938], ["Si", "4c", 0.3223, 0.25, 0.9176]], "relaxed_in": "r²SCAN", "starting_structure": "a measured one from the Crystallography Open Database"}, "ground_state": {"method": "r²SCAN", "program": "dft", "energy_above_hull_meV_per_atom": 0, "magnetic_order": "none"}, "notes_on_the_results": {"notes": ["Its heat of solution on Pt is −1.82 eV, counted from fcc Ir (space group Fm-3m), so dissolving it gives off heat. That is for the growth of the host that favours the solute most, with a chemical potential, counted from the element at 0 K, of −1.38 eV for Pt, in equilibrium with elemental Si. It would be 0.93 eV on Si, in the growth that favours each. At saturation the heat on Pt is −0.05 eV, with chemical potentials, counted from the elements at 0 K, of −1.34 eV for Ir and −0.94 eV for Pt, in equilibrium with solid IrPt₃Si₄ (structure by analogy). With little or no cost even then, it may dissolve far beyond the dilute limit, or form a compound that isn't listed.", "Relaxing moves the nearest atoms: 6 Si by 0.04 Å inwards on average; 2 Pt by under 0.01 Å on average. By the cell's stress and the host's bulk modulus, each atom of Ir would shrink the crystal by 2.3 Å³, or 15% of a mean atom's volume. The Ir has next to no moment."]}, "run_times": {"this_property": ["Choice of a supercell: 3 s on 16 vCPUs (Intel Xeon).", "r²SCAN single point, 3 runs (8 atoms, 1,152 k-points): 19 to 21 s each on 4 vCPUs (AMD EPYC), summing to 59 s.", "r²SCAN single point, 4 runs (64 atoms): from 48 s (16 k-points, spin-polarised) to 3.5 min (144 k-points) on 16 vCPUs (AMD EPYC), summing to 8.0 min.", "r²SCAN relaxation in a fixed cell, 4 runs (64 atoms, 16 k-points): from 40 s (5 steps) to 72 s (7 steps) on 16 vCPUs (AMD EPYC), summing to 3.4 min.", "Together these used 3.1 vCPU-hours.", "Its runs, timed or not, include those on the perfect crystal, but not any shared ones behind its elements' energies and its competing phases."]}}